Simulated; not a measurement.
{"formula": "MgFe2O4", "space_group": "Cmcm", "property": "magnetocrystalline anisotropy and orbital moments", "method": {"name": "r²SCAN with spin–orbit coupling, in the projected form, by second variation, without the spins' canting", "program": "dft", "known_error": "On insulators with first-row d³ or high-spin d⁵ ions in our tests, it missed the measured anisotropy by up to 0.35 meV per magnetic atom. On eight of those in the DFT code, second variation missed by up to 0.13 meV, which was half of that crystal's measured value, and gave the wrong sign for one with a tiny anisotropy. r²SCAN has no unique form for spins that can tilt. On 60 random magnets with small cells, in the DFT code but with older PAW data and coarser k-meshes, the spin–orbit part in its multicollinear form, which we trust less, differed from the projected form's by a median of 21%, and had the other sign for 6."}, "notes": ["These values belong to the calculated collinear order, which may well not be the real one, and another order would have others.", "The anisotropy is for 0 K, and includes the dipolar energy. We haven't tested the orbital moments against measurements.", "An element's sites are numbered as they come in the structure.", "The remaining notes are on the crystal's structure and ground state.", "In our tests on oxides, the gap in r²SCAN with a U missed measured ones by 0.5 eV on average, and was about as often too wide as too narrow.", "r²SCAN+U can choose the wrong magnetic order, or give one to a crystal that really has none."], "values": {"anisotropy_constant_MJ_per_m3": 0.72, "anisotropy_energy_meV_per_magnetic_atom": 0.15, "easy_axis": "a", "hard_axis": "c", "direction_is_clear_of_the_known_error": false, "orbital_moments_μB": {"spins along a": {"Fe": 0.017}, "spins along b": {"Fe": 0.016}}}, "measured": ["Measured on MgFe2O4 (Fd-3m): magnetic anisotropy constant -0.0025 MJ/m³.", "Measured on MgFe2O4 (spinel, Fd-3m): magnetic anisotropy constant -0.0025 MJ/m³ (293 K)."], "structure": {"cell": {"a": 2.89, "b": 9.626, "c": 9.823}, "sites": [["Mg", "4c", 0, 0.1142, 0.25], ["Fe", "8f", 0, 0.368, 0.0754], ["O", "4a", 0, 0, 0], ["O", "4c", 0, 0.4627, 0.25], ["O", "8f", 0, 0.2735, 0.6158]], "relaxed_in": "r²SCAN+U (U = 2.5 eV on Fe)", "starting_structure": "a calculated one from the Open Quantum Materials Database"}, "ground_state": {"method": "r²SCAN+U", "program": "dft", "energy_above_hull_meV_per_atom": 100, "magnetic_order": "antiferromagnetic"}, "notes_on_the_results": {"notes": ["In the calculated order, spins are parallel out to 2.89 Å, and opposed in all of the Fe–Fe pairs at 2.94 Å and in none at 3.07 Å. The real crystal's pattern can be another.", "Spin–orbit coupling is added to the collinear state by second variation. In r²SCAN the spin moments within atomic spheres are Fe ±3.80, O3 ±0.33 μB. This calculation leaves out the U, so its moments and gap differ from the ground state's. The magnetic atoms are taken to be those of Fe. Without spin–orbit coupling, and on a rough k-mesh, the gap is about 0.9 eV.", "The easiest direction comes out as a. Spins along b cost 0.153 meV per magnetic atom more, and along c, the hardest, 0.166. The barrier between the first two is K = 0.72 MJ/m³. In our tests on insulators semilocal functionals have missed by as much as this K, so which direction is easiest is in some doubt.", "In meV per magnetic atom, the energy along b less that along a is made of +0.004 from spin–orbit coupling in second variation and +0.149 from the dipolar fields between the atoms (without a sample's shape). Half the change in each element's spin–orbit energy is Mg +0.000, Fe +0.000, O +0.003. That splits what two elements cause together equally between them, and would add up to the first part if second order were exact.", "Orbital moments are means over a site's atoms, projected on orthogonalised (Löwdin) atomic orbitals, in second variation, and positive where parallel to the atom's spin.", "The dipolar part is summed over the spin density of the run without spin–orbit coupling. It leaves out each atom's field on itself, taking an atom to be all the points that lie nearest to it.", "In its projected form, r²SCAN sees the spin density only along the direction that is being tested, so a tilt of the spins away from that direction has no exchange field. Symmetry lets the spins cant when they lie along some of these directions. The projected form leaves out the energy of that canting, which can exceed the whole anisotropy, and reverse its sign. Second variation in the multicollinear form, which includes canting but can also give an ion a false anisotropy, above all one of spin ½, would make the whole energy along b less that along a +0.164 meV per magnetic atom, in place of +0.153.", "The finest k-mesh has 648 points, with a smearing of 0.05 eV. The directions are compared by their free energies at that smearing. The PAW data and the cutoff, of 594 eV, are the defaults of the DFT code.", "The remaining notes are on the crystal's structure and ground state.", "The crystal lies 100 meV per atom above another structure of this formula, one from the Materials Project in space group P4_122."]}, "run_times": {"this_property": ["r²SCAN single point, 2 runs (28 atoms, spin-polarised): 15 s (32 k-points) and 16 s (81 k-points) on 4 vCPUs (Intel Xeon).", "NumPy and SciPy, dipolar sum over the spin density: 13 s on 4 vCPUs (Intel Xeon).", "r²SCAN single point with force-theorem magnetic anisotropy, continued from the converged state, 2 runs (28 atoms, 81 k-points, 648-point k-mesh for the non-self-consistent bands, spin-polarised): 5.4 to 6.4 min each on 4 vCPUs (Intel Xeon).", "Together these used 50 vCPU-minutes."]}}